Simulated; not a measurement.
{"formula": "V4WMo4", "space_group": "I4/mmm", "property": "optical response and colour of a metal", "method": {"name": "r²SCAN", "program": "dft", "known_error": "In our tests on 21 metals, its reflectance near 633 nm missed the measured one by 4 percentage points in the median, but by 19 to 28 in copper, TiN and AuAl₂, and in an earlier test by 38 in VN."}, "notes": ["The spectrum is that of independent particles, without local fields or spin–orbit coupling. The free electrons' damping isn't calculated, but taken as 0.1 eV. The transitions between bands are smeared by 0.1 eV, and their lifetimes, which would smooth peaks and dips, are left out.", "A reflectance is a flat surface's at normal incidence, and the colour is that of its mirror reflection in daylight. They and ε are means over polarisations. The film is free-standing and has that mean ε, and the sunlight is AM1.5G. The sphere is far smaller than the wavelength, and a value for a range is a mean over photon energy.", "The lowest plasmon is taken as the first energy at which ε₁ rises through zero with an ε₂ under 2, or under 5 if that zero is sharp. The strongest peak of energy loss can lie far higher. Over 8 eV ε₁ often grazes zero, so the plasmon can be many eV wide, and another zero could have counted. Its energy hasn't been tested against measurement."], "values": {"unscreened_plasma_energy_of_free_electrons_eV": 6.74, "least_unscreened_plasma_energy_over_polarisations_eV": 6.39, "polarisation_of_plasmon_and_onset": "along c", "lowest_plasmon_eV": 11.47, "interband_onset_eV": null, "reflectance_percent": {"450 nm": 58, "550 nm": 59, "633 nm": 60, "650 nm": 61}, "permittivity_at_633_nm": {"ε1": -1.7, "ε2": 28}, "interband_ε2": {"0.5 eV": 67, "0.75 eV": 46, "1 eV": 38, "1.25 eV": 37, "1.5 eV": 33, "2 eV": 27, "3 eV": 22, "5 eV": 16}, "plasmonic_quality_−ε1/ε2_at_633_nm": 0.06, "colour_CIELAB": {"L*": 82, "a*": -1, "b*": 1, "C*": 2}, "sunlight_absorbed_by_an_opaque_piece_percent": 33, "daylight_through_a_10_nm_film_percent": 15, "width_of_hyperbolic_range_eV": 0.0, "absorption_of_a_small_sphere_in_water_um2_per_um3": {"400 to 700 nm": 10, "700 to 1350 nm": 3.8}, "mean_interband_ε2_from_800_to_2500_nm": 41}, "structure": {"cell": {"a": 9.211, "c": 3.073}, "sites": [["V", "8h", 0.3337, 0.3337, 0], ["W", "2a", 0, 0, 0], ["Mo", "8i", 0.3301, 0, 0]], "relaxed_in": "r²SCAN", "starting_structure": "a calculated one from the Alexandria database"}, "ground_state": {"method": "r²SCAN", "program": "dft", "energy_above_hull_meV_per_atom": 14, "magnetic_order": "none"}, "notes_on_the_results": {"notes": ["The free electrons' plasma energy is 6.74 eV (6.4 across c and 7.4 along c). The plasmon is given for light polarised along c, where the crystal conducts best. That polarisation's ε₁ first rises through zero at 3.11 eV, but with an ε₂ of 21 that is too damped to count as a plasmon. The lowest zero that is sharp, or has little loss, is the plasmon at 11.47 eV.", "Up to 8 eV, the mean ε₂ of the transitions between bands has a local peak of 26 at 4.0 eV. For light polarised along c, the ε₂ of the transitions between bands is already over 1 at 0.3 eV, the lowest energy that is looked at, so no onset is given. A clear window, in which it stays under 1 just above the plasmon, is looked for only where the plasmon lies under 5 eV.", "The absorption of a small sphere of it in water has no strong, clear peak between 0.5 and 5 eV, but rises to 25 μm² per μm³ by 5 eV. The sphere's plasmon needs ε₁ near −3.5 and a small ε₂.", "From 3.11 eV to 3.38 eV, ε₁ is negative for one polarisation and positive for another, and that is the widest of several such stretches. But to count as hyperbolic it has to be larger in size than ε₂ in both, and no such range is 0.05 eV wide. Within that stretch it comes nearest at 3.16 eV, where ε is −0.27 + 22i across c and 0.40 + 21i along c."]}, "run_times": {"this_property": ["r²SCAN single point with independent-particle optics (9 atoms, 648 k-points, 149 bands, k·p interpolation between the k-points): 2.4 min on 4 vCPUs (AMD EPYC)."]}}